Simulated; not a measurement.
{"formula": "MgTiO3", "space_group": "R-3", "property": "barrier to an ion's migration", "of": {"ion": "Mg", "charge": 2, "mechanism": "vacancy", "path": "the easiest that leads in all three directions"}, "method": {"name": "r²SCAN in a supercell, on paths from nudged elastic bands in the learned potential PET-MAD", "program": "The DFT code, with UPET 0.3.1 and ASE 3.30 for the paths", "known_error": "For doubly charged ions in crystals without moments we have compared only four barriers with measurements, which plain r²SCAN missed by 0.1 to 0.3 eV, three of them too low."}, "notes": ["The barrier is the least energy, above the lowest form of one isolated vacancy, at which the hops that were found join into one network in three directions. The energy to make the vacancy, its binding to other defects, and zero-point motion are left out.", "The supercell has 80 atoms and repeats every 10.1 Å, with the crystal's lattice held. The vacancy is made by removing Mg²⁺, against a uniform background charge, so no polaron goes with it.", "The potential's own values, the neighbours at the saddle and the size corrections come from structures that the learned potential PET-MAD relaxed and DFT didn't. The potential was trained on r²SCAN, and has no notion of charge.", "Each energy has its own size correction, for the strain between the defect and its periodic copies, which the potential finds in a cell of 320 atoms. By a sum over point charges, the charge's interaction with its copies makes the barrier too high by about 0.7 eV divided by the static permittivity, which wasn't calculated.", "Fixed settings of the search for hops, unless a run says otherwise: BFGS relaxes the defect's forms to 0.015 eV/Å or for 150 steps, whichever comes first. A band starts with 5 to 9 images between its ends, and has springs of 1 eV/Å² and the improved tangent. FIRE moves it to 0.3 eV/Å or for 25 steps, and then, with its top image climbing and looser limits for the others, to 0.04 eV/Å or for 80 steps. A band that passes a resting place is split there. A top image that hasn't settled is then moved on its own, by BFGS. A hop is given up if its ends relax to other places, if over 0.12 eV/Å is left on its top image, or if an atom jumps over 2.2 Å between images. In a larger cell BFGS relaxes each form and saddle to 0.01 eV/Å or for 110 steps, with a saddle kept from moving along its band. Any band still running 120 minutes into the search is stopped, and so is any relaxation at 180 minutes.", "Fixed settings of DFT's correction of a hop: it takes up to 10 quasi-Newton steps, which start from the potential's force constants and move no atom over 0.2 Å. They end once the next is predicted to change the energy by under 0.02 eV, or 0.06 after the last that is allowed, and that change is added. A saddle whose first forces reach 0.15 eV/Å (rms) is also tested by a step off it.", "The remaining notes are on the crystal's structure and ground state.", "In a wide-gap oxide of Ti, V, Nb, Ta, Mo or W, the gap in r²SCAN is typically 0 to 15% below the measured edge of absorption, by our tests."], "caution": "Some of these results are doubtful; see the notes after them.", "values": {"barrier_in_all_three_directions_eV": 1.12, "hops_calculated_in_DFT": [{"between": "the plain vacancy and the plain vacancy", "length_Å": 2.98, "saddle_above_the_lowest_form_eV": 1.12}], "energy_above_the_lowest_form_eV": {"the plain vacancy": 0.0, "the split vacancy": 0.08}, "neighbours_of_the_moving_ion": {"at_the_limiting_saddle": "2 O at 1.81 Å", "nearest_other_atom_there": "O at 2.20 Å", "nearest_O_there_had_they_not_moved": "1.48 Å", "nearest_O_when_it_is_on_its_lattice_site": "6 at 2.05 to 2.15 Å"}, "size_correction_in_the_barrier_eV": -0.12, "by_the_learned_potential_alone": {"barrier_in_all_three_directions_eV": 1.12, "energies_along_the_limiting_hop_without_size_correction_eV": [0.0, 0.37, 0.9, 1.24, 0.89, 0.36, 0.01], "limiting_hop_bows_by_Å": 0.2}}, "structure": {"cell": {"a": 5.054, "c": 13.879}, "sites": [["Mg", "6c", 0, 0, 0.1454], ["Ti", "6c", 0, 0, 0.356], ["O", "18f", 0.0177, 0.3717, 0.92]], "relaxed_in": "r²SCAN", "starting_structure": "a measured one from the Crystallography Open Database"}, "ground_state": {"method": "r²SCAN", "program": "dft", "energy_above_hull_meV_per_atom": 0, "magnetic_order": "none"}, "notes_on_the_results": {"notes": ["As the potential relaxes it, without DFT, the vacancy is lowest on a single site. It is 0.14 eV higher when split, with one Mg between two empty sites that lie 4.04 Å apart (that Mg has 6 O at 2.09 Å and 6 Ti at 2.97 Å).", "For the lowest vacancy, the limiting saddle and the other form, DFT's energy is that of a structure which the potential relaxed and DFT didn't, since DFT's forces on it were already small. The path also needs 1 other kind of hop, with a lower saddle, which this calculation left to the potential.", "On the potential's vacancy and saddle, r²SCAN found forces of 0.06 eV/Å (rms), so small that the energy to be gained by relaxing was only estimated.", "The easiest path takes 1.12 eV, by a calculation that rests partly on structures which only the potential relaxed.", "In the supercell the potential has 1.24 eV for the saddle that limits its own easiest path, and on the same structures, with no atom moved, a second potential, PET-OMat, has 1.26 eV.", "The search follows a limited number of forms and hops, and can miss a lower path. Of 4 candidate hops, all were followed to a saddle, and 2 of those proved to be several hops in a row."]}, "run_times": {"this_property": ["The learned potential PET-MAD, relaxations and nudged elastic bands for a vacancy's hops (79 atoms, at least 4 paths, minima and saddles relaxed again with 319 atoms): 5.1 min on 16 vCPUs (AMD EPYC).", "The learned potential PET-MAD, finite-difference Hessian to precondition DFT's steps, 3 runs (79 atoms): 85 to 87 s each on 4 vCPUs (AMD EPYC), summing to 4.3 min.", "r²SCAN single point, 3 runs (79 atoms, 1 k-point, charged cell): 20 to 21 s each on 4 vCPUs (AMD EPYC), summing to 61 s.", "Together these used 1.7 vCPU-hours."]}}